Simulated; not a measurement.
{"material": "amorphous SiO₂/largely crystalline HfO₂ with an oxide layer of 75% Dy and 25% Zr", "family": "dipole layers between amorphous silica and largely crystalline hafnia", "design": {"dopant": "Dy", "codopant": "Zr", "share": 25}, "added_cations_1e14_per_cm2": {"Dy": 5.44, "Zr": 1.81}, "method": "Learned potentials made this structure. NEP89 quenched the two films, and PET-MAD relaxed them, and then, with every mass set to 25 u, melted the middle of the stack at 5000 K, held it at 3200 K for 4.5 ps, cooled it to 1400 K in 9 ps and then to 100 K, and relaxed it. r²SCAN in our DFT code at 500 eV (PAW, Γ point, dipole correction) then relaxed it for up to 12 steps, towards 0.12 eV/Å. Atoms tagged 0 stayed where the potentials put them, and those tagged 2 moved as one body. The undoped stacks' and crystalline oxides' values were calculated beforehand in our DFT code, with the same PAW files. A threshold shift is the vacuum step of a blank, which is the same stack with a layer of HfO₂, less this stack's. The learned potential is poor for open 4f shells, so it melted Y in place of Dy, and only the DFT relaxation tells the two apart. There Dy is trivalent, with its 4f electrons held in the core, so their levels are left out of the gap.", "check_against_measurements": "This method missed its check: for six elements, differences between mean shifts were 0.32 V off, where 0.25 was allowed and predicting no change gives 0.44. That supports a large change's direction, and not its size. The other quantities are unchecked. Measured with Dy alone, in other stacks: about −0.25 V from a 1 nm cap, of which an unknown share reached the interface (Van Elshocht et al., Journal of Vacuum Science and Technology B 27, 209, 2009). No measured shift was compared for Zr.", "limits": "There is no silicon channel, gate metal or fixed charge, and the layer was put at the interface by hand. The potentials have no explicit long-range electrostatics. PET-MAD's energies favour large dipoles more than r²SCAN's do, so it probably exaggerates differences between layers. The slab's free faces can set its gap. The melt's height is fixed by an assumed volume for each oxide, which the added thickness mostly repeats.", "note": "This is one small glass. Its step scatters from glass to glass by 0.6 to 1.2 V, depending on the layer, so only the mean of many is a prediction. A state's shares are as our DFT code divides it among the atoms, and another division would give other shares.", "caution": "Some of these results are doubtful; see the notes after them.", "zero_of_the_shifts": "The blank only adds HfO₂ to HfO₂, which should shift nothing, yet its vacuum step lies 0.26 ± 0.05 V from that of the stack with no layer, for an unknown cause. So the zero of these shifts is unsure by about that much, and those from the blank were mostly more negative than the measured ones.", "threshold_shift_of_all_cells_V": {"mean": -0.361, "standard_error": 0.074, "cells": 127, "mean_from_the_stack_with_no_layer": -0.1}, "r2SCAN": {"vacuum_step_hafnia_less_silica_eV": -2.543, "slab_gap_eV": 3.987, "highest_filled_state_shares": {"Si": 0.04, "O": 0.94, "Hf": 0.0, "Zr": 0.0, "Dy": 0.03}, "lowest_empty_state_shares": {"Si": 0.0, "O": 0.4, "Hf": 0.6, "Zr": 0.0, "Dy": 0.0}, "threshold_shift_V": 0.849, "largest_force_left_eV_per_angstrom": 0.059, "dopants": {"Dy": {"effective_coordination_number": 5.33, "oxygen_bond_angstrom": 2.253, "share_of_its_oxygens_on_Si": 0.48, "share_of_its_oxygens_on_Hf": 0.56}, "Zr": {"effective_coordination_number": 4.62, "oxygen_bond_angstrom": 2.037, "share_of_its_oxygens_on_Si": 0.5, "share_of_its_oxygens_on_Hf": 0.4}}, "Si_O_Si_bridges": 41, "oxygens_on_one_Si": 15, "O_O_bonds": 0}, "structure_from_the_learned_potentials": {"cell_angstrom": [10.5, 10.5, 29.0], "elements": "Si O O O O O Si O O O O O Si Si O Si O O O Si O O O Si O Si Si Si O O Si Si O Si Si Si O O O Si Si O Si O O Si O O O O O Si O Si O O O O Si O Si O Si O O O O O O O O O O O O O O O Hf Hf O O O O O Hf Hf Hf Hf O O O O O O O Hf O Hf Hf O Hf O Hf Hf O O O O O Hf O O O O O O Hf O O O Hf O O Hf Hf O Hf O O Hf O Hf Hf O Hf O O O O O O Hf Hf O Zr O O Dy Dy Dy Zr Dy Dy O O O O O O O O Dy O O", "tags": "110111110011111110000100100001110110001000001000001010101010001011100111111222121221212111212211212222212221112112122112121111122212212211122211111111111111111111111", "positions_angstrom": [[0.774, 1.767, 11.289], [10.294, 5.445, 10.92], [5.498, 1.942, 7.636], [3.464, 7.909, 9.681], [3.34, 10.122, 14.625], [4.416, 9.934, 10.923], [2.459, 6.763, 9.249], [3.433, 4.226, 14.549], [8.62, 5.064, 6.536], [3.021, 6.167, 7.842], [4.084, 1.596, 12.421], [7.959, 4.418, 11.359], [4.813, 8.457, 10.391], [2.818, 8.664, 15.106], [6.786, 6.885, 13.769], [7.613, 5.785, 14.876], [8.409, 7.06, 11.653], [2.45, 4.68, 5.633], [6.457, 4.384, 7.865], [3.416, 8.642, 6.097], [3.221, 0.674, 7.276], [8.265, 5.866, 9.141], [1.993, 8.897, 6.893], [6.089, 3.212, 6.814], [8.228, 9.281, 13.273], [8.752, 9.887, 7.158], [2.376, 6.126, 6.327], [6.188, 8.374, 7.648], [5.011, 3.895, 5.81], [3.92, 1.694, 9.743], [1.238, 4.911, 11.374], [3.647, 0.842, 11.106], [9.232, 0.253, 5.858], [8.689, 5.712, 10.723], [7.218, 3.779, 12.676], [0.744, 7.982, 7.42], [3.233, 3.182, 7.628], [9.786, 8.64, 7.33], [1.025, 7.486, 8.943], [7.53, 5.58, 7.652], [8.826, 3.444, 6.437], [0.48, 1.343, 7.476], [0.002, 1.269, 5.916], [3.533, 9.895, 5.066], [2.329, 5.606, 10.385], [3.462, 3.5, 6.029], [7.404, 2.807, 5.966], [4.726, 8.61, 7.03], [8.807, 0.345, 8.477], [3.287, 2.171, 5.122], [3.875, 7.456, 14.68], [3.953, 1.818, 8.177], [7.531, 2.184, 12.772], [2.821, 0.724, 5.67], [1.742, 5.394, 12.889], [9.991, 2.781, 5.509], [5.172, 7.456, 11.572], [9.069, 2.975, 7.979], [8.13, 7.682, 13.138], [6.768, 6.92, 7.23], [9.789, 1.638, 8.536], [0.836, 6.633, 6.489], [1.834, 4.527, 14.289], [7.237, 9.408, 6.984], [1.998, 0.719, 11.138], [10.308, 1.824, 10.009], [4.87, 2.067, 15.598], [3.229, 7.18, 5.416], [1.272, 0.677, 5.155], [7.931, 4.43, 14.031], [5.971, 5.538, 15.584], [6.005, 8.548, 9.253], [1.29, 3.744, 18.195], [8.962, 5.355, 20.093], [6.314, 1.938, 20.058], [10.058, 5.381, 23.884], [2.001, 5.387, 23.923], [7.569, 3.639, 22.115], [2.376, 1.818, 18.433], [0.853, 0.132, 23.504], [8.942, 1.934, 20.277], [10.095, 3.631, 21.927], [2.002, 8.881, 23.924], [6.451, 6.822, 18.06], [4.802, 5.393, 23.865], [10.334, 0.058, 19.794], [3.433, 8.886, 22.389], [10.403, 3.658, 19.803], [2.514, 5.387, 18.56], [3.685, 9.062, 20.293], [4.804, 1.892, 23.867], [0.999, 5.425, 20.042], [10.095, 7.133, 21.927], [4.844, 7.138, 21.907], [3.892, 3.407, 18.184], [6.407, 0.432, 18.045], [8.686, 5.389, 22.412], [6.174, 8.746, 16.376], [8.685, 1.889, 22.411], [0.853, 7.134, 23.506], [7.571, 7.141, 22.116], [6.094, 0.141, 23.499], [4.803, 8.89, 23.863], [2.505, 8.902, 18.658], [0.854, 3.633, 23.506], [2.315, 0.133, 22.106], [4.843, 3.636, 21.911], [3.81, 0.212, 18.268], [9.178, 7.17, 18.105], [3.753, 5.286, 20.196], [6.095, 3.64, 23.498], [9.12, 3.477, 18.135], [2.024, 1.891, 16.457], [7.243, 5.391, 23.928], [3.728, 1.886, 20.247], [2.317, 3.636, 22.109], [10.058, 8.889, 23.883], [4.901, 7.175, 16.58], [5.697, 4.242, 12.699], [2.005, 1.882, 23.923], [6.198, 8.885, 19.82], [6.095, 7.141, 23.496], [6.344, 5.244, 19.969], [3.371, 8.728, 16.69], [5.343, 7.037, 19.899], [7.821, 5.31, 18.334], [8.982, 8.868, 20.222], [3.434, 1.886, 22.392], [7.246, 1.892, 23.933], [7.567, 0.142, 22.117], [5.134, 3.58, 19.815], [7.243, 8.892, 23.929], [3.433, 5.388, 22.391], [5.126, 0.185, 19.828], [2.314, 7.136, 22.104], [8.685, 8.892, 22.41], [1.004, 8.788, 20.064], [0.961, 5.11, 15.54], [3.643, 5.493, 16.825], [4.842, 0.139, 21.91], [10.063, 1.883, 23.88], [10.093, 0.129, 21.924], [10.347, 7.149, 19.792], [7.768, 1.89, 18.612], [6.488, 3.632, 17.904], [8.743, 0.814, 13.503], [3.947, 7.235, 18.518], [8.989, 6.92, 14.372], [4.931, 0.006, 16.353], [4.73, 6.074, 13.08], [3.062, 1.813, 14.24], [4.829, 3.908, 16.317], [7.647, 8.94, 18.181], [0.114, 2.89, 16.102], [1.345, 3.298, 11.393], [10.377, 1.224, 12.511], [1.285, 10.498, 18.301], [1.359, 7.098, 18.097], [1.279, 8.284, 15.099], [8.393, 5.538, 16.326], [1.176, 3.053, 14.139], [0.938, 1.886, 19.915], [10.438, 6.918, 16.106], [9.184, 1.441, 15.268], [9.002, 0.285, 18.268]]}, "structure_after_r2SCAN": {"cell_angstrom": [10.5, 10.5, 29.0], "elements": "Si O O O O O Si O O O O O Si Si O Si O O O Si O O O Si O Si Si Si O O Si Si O Si Si Si O O O Si Si O Si O O Si O O O O O Si O Si O O O O Si O Si O Si O O O O O O O O O O O O O O O Hf Hf O O O O O Hf Hf Hf Hf O O O O O O O Hf O Hf Hf O Hf O Hf Hf O O O O O Hf O O O O O O Hf O O O Hf O O Hf Hf O Hf O O Hf O Hf Hf O Hf O O O O O O Hf Hf O Zr O O Dy Dy Dy Zr Dy Dy O O O O O O O O Dy O O", "tags": "110111110011111110000100100001110110001000001000001010101010001011100111111222121221212111212211212222212221112112122112121111122212212211122211111111111111111111111", "positions_angstrom": [[0.84, 1.742, 11.231], [10.304, 5.328, 10.846], [5.498, 1.942, 7.636], [3.454, 7.94, 9.682], [3.314, 10.134, 14.507], [4.469, 9.921, 10.955], [2.468, 6.779, 9.239], [3.401, 4.237, 14.474], [8.62, 5.064, 6.536], [3.021, 6.167, 7.842], [4.058, 1.622, 12.38], [7.925, 4.417, 11.292], [4.824, 8.45, 10.374], [2.814, 8.665, 14.966], [6.823, 6.864, 13.649], [7.637, 5.773, 14.756], [8.482, 7.041, 11.558], [2.45, 4.68, 5.633], [6.457, 4.384, 7.865], [3.416, 8.642, 6.097], [3.221, 0.674, 7.276], [8.292, 5.867, 9.105], [1.993, 8.897, 6.893], [6.089, 3.212, 6.814], [8.275, 9.26, 13.163], [8.752, 9.887, 7.158], [2.376, 6.126, 6.327], [6.188, 8.374, 7.648], [5.011, 3.895, 5.81], [3.974, 1.683, 9.738], [1.265, 4.874, 11.312], [3.678, 0.82, 11.076], [9.232, 0.253, 5.858], [8.718, 5.672, 10.659], [7.248, 3.744, 12.615], [0.744, 7.982, 7.42], [3.233, 3.182, 7.628], [9.786, 8.64, 7.33], [1.025, 7.484, 8.947], [7.53, 5.58, 7.652], [8.826, 3.444, 6.437], [0.48, 1.343, 7.476], [0.002, 1.269, 5.916], [3.533, 9.895, 5.066], [2.357, 5.61, 10.366], [3.462, 3.5, 6.029], [7.404, 2.807, 5.966], [4.726, 8.61, 7.03], [8.807, 0.345, 8.477], [3.287, 2.171, 5.122], [3.883, 7.463, 14.549], [3.953, 1.818, 8.177], [7.598, 2.153, 12.677], [2.821, 0.724, 5.67], [1.7, 5.403, 12.83], [9.991, 2.781, 5.509], [5.193, 7.415, 11.519], [9.069, 2.975, 7.979], [8.172, 7.661, 13.025], [6.768, 6.92, 7.23], [9.789, 1.638, 8.536], [0.836, 6.633, 6.489], [1.808, 4.556, 14.227], [7.237, 9.408, 6.984], [2.03, 0.664, 11.037], [10.298, 1.827, 10.018], [4.806, 2.071, 15.479], [3.229, 7.18, 5.416], [1.272, 0.677, 5.155], [7.993, 4.402, 13.951], [5.978, 5.546, 15.448], [6.015, 8.549, 9.25], [1.299, 3.765, 18.081], [8.973, 5.385, 19.966], [6.32, 1.958, 19.928], [10.079, 5.406, 23.743], [2.022, 5.412, 23.782], [7.59, 3.664, 21.974], [2.37, 1.836, 18.304], [0.874, 0.156, 23.363], [8.948, 1.958, 20.141], [10.116, 3.656, 21.786], [2.023, 8.905, 23.782], [6.456, 6.848, 17.935], [4.823, 5.418, 23.724], [10.334, 0.078, 19.654], [3.454, 8.91, 22.248], [10.413, 3.689, 19.669], [2.511, 5.416, 18.417], [3.693, 9.088, 20.158], [4.825, 1.917, 23.726], [1.012, 5.455, 19.92], [10.116, 7.158, 21.786], [4.864, 7.162, 21.766], [3.897, 3.399, 18.031], [6.399, 0.454, 17.913], [8.707, 5.414, 22.27], [6.173, 8.768, 16.242], [8.706, 1.914, 22.27], [0.874, 7.158, 23.365], [7.592, 7.166, 21.975], [6.115, 0.166, 23.358], [4.823, 8.915, 23.722], [2.506, 8.918, 18.529], [0.875, 3.657, 23.365], [2.336, 0.158, 21.964], [4.864, 3.661, 21.769], [3.806, 0.218, 18.132], [9.176, 7.197, 17.981], [3.764, 5.304, 20.045], [6.116, 3.665, 23.357], [9.124, 3.501, 18.01], [1.955, 1.883, 16.351], [7.263, 5.415, 23.787], [3.737, 1.907, 20.108], [2.338, 3.661, 21.967], [10.079, 8.914, 23.742], [4.91, 7.194, 16.441], [5.721, 4.175, 12.723], [2.025, 1.907, 23.782], [6.2, 8.908, 19.675], [6.116, 7.165, 23.354], [6.351, 5.262, 19.839], [3.369, 8.733, 16.55], [5.347, 7.054, 19.754], [7.823, 5.334, 18.208], [8.989, 8.892, 20.089], [3.455, 1.91, 22.25], [7.266, 1.917, 23.792], [7.588, 0.167, 21.976], [5.141, 3.598, 19.661], [7.263, 8.917, 23.788], [3.454, 5.413, 22.25], [5.131, 0.206, 19.683], [2.335, 7.161, 21.963], [8.706, 8.916, 22.268], [1.013, 8.806, 19.939], [0.972, 5.148, 15.496], [3.668, 5.515, 16.712], [4.863, 0.164, 21.769], [10.083, 1.907, 23.738], [10.114, 0.154, 21.783], [10.355, 7.175, 19.654], [7.769, 1.909, 18.482], [6.491, 3.652, 17.782], [8.812, 0.785, 13.394], [3.948, 7.271, 18.387], [9.025, 6.897, 14.252], [4.905, 0.021, 16.226], [4.753, 6.029, 13.0], [2.984, 1.809, 14.153], [4.824, 3.916, 16.169], [7.637, 8.958, 18.045], [0.068, 2.912, 16.005], [1.447, 3.263, 11.339], [10.511, 1.203, 12.512], [1.287, 10.514, 18.189], [1.36, 7.123, 17.971], [1.274, 8.289, 14.959], [8.392, 5.555, 16.218], [1.121, 3.099, 14.078], [0.94, 1.91, 19.786], [10.435, 6.951, 15.99], [9.186, 1.427, 15.17], [9.0, 0.304, 18.137]]}, "notes_on_the_results": {"known_limit": "Where our DFT code holds a lanthanide's 4f shell in the core, it uses pslibrary's PAW files with an added f projector. That projector was set by agreement with VASP, so a repeat in VASP isn't wholly independent. "}, "run_times": ["melt and quench of 2 cells with the learned potential PET-MAD, 64 runs (165 atoms): 3,005 to 5,240 s each on 4 vCPUs (AMD EPYC).", "r²SCAN relaxation in our DFT code, 128 runs (165 atoms): 149 to 958 s each on 16 vCPUs (AMD EPYC, Intel Xeon).", "HSE06 single point in our DFT code, 4 runs (165 atoms): 611 to 1,019 s each on 16 vCPUs (AMD EPYC, Intel Xeon)."]}